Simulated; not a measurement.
{"formula": "Pt4Au2Si7", "space_group": "C2/m", "property": "electric field gradients and quadrupole couplings", "method": {"name": "r²SCAN", "program": "dft", "known_error": "These runs use's own PAW data, which differ from the ground state's."}, "notes": ["The gradients are for atoms at rest. Vzz is the tensor's principal value of largest size. A coupling is the size of eQVzz/h, for the isotope's tabulated quadrupole moment Q (Stone, IAEA, INDC(NDS)-0833, 2021). A site's number counts its element's sites in the structure's order.", "Spin–orbit coupling is left out, which can move the gradients at and beside Pt and Au. In our tests it moved some heavy elements' by next to nothing, and Bi's in Bi₂Se₃ by over half."], "caution": "Some of these results are doubtful; see the notes after them.", "structure": {"cell": {"a": 13.431, "b": 3.979, "c": 8.566, "beta": 110.4}, "sites": [["Pt", "4i", 0.1575, 0, 0.5951], ["Pt", "4i", 0.4892, 0, 0.8235], ["Au", "4i", 0.3002, 0, 0.9224], ["Si", "2a", 0, 0, 0], ["Si", "4i", 0.0067, 0, 0.3387], ["Si", "4i", 0.3338, 0, 0.5702], ["Si", "4i", 0.3374, 0, 0.2259]], "relaxed_in": "r²SCAN", "starting_structure": "a guess, made by putting other elements into another crystal's structure, and relaxing or resizing it with learned potentials"}, "values": {"sites": {"Pt1": {"Vzz_1e21_V_per_m2": 9.86, "asymmetry": 0.11}, "Pt2": {"Vzz_1e21_V_per_m2": -13.2, "asymmetry": 0.51}, "Au": {"Vzz_1e21_V_per_m2": 12.7, "asymmetry": 0.88, "Vzz_axis": "along b", "isotope": "197Au", "quadrupole_coupling_size_MHz": 167, "highest_NQR_line_MHz": 93.9}, "Si1": {"Vzz_1e21_V_per_m2": 8.17, "asymmetry": 0.94}, "Si2": {"Vzz_1e21_V_per_m2": -0.31, "asymmetry": 0.05}, "Si3": {"Vzz_1e21_V_per_m2": -0.7, "asymmetry": 0.66}, "Si4": {"Vzz_1e21_V_per_m2": 3.5, "asymmetry": 0.01}}}, "ground_state": {"method": "r²SCAN", "program": "dft", "energy_above_hull_meV_per_atom": 30, "magnetic_order": "none"}, "notes_on_the_results": {"notes": ["By Löwdin's projections in the DFT code, Au's d orbitals hold 9.63 electrons, and dxy + dx²−y² − (dxz + dyz)/2 − dz² is −0.04, with z along the axis of Vzz. These counts move charge from anions to cations, so they compare only between sites with like neighbours, and to about 0.03 electron. A positive imbalance makes Vzz more positive, but uneven p orbitals, which aren't counted, often outweigh it.", "The gradient at Pt1 and Pt2 is what is left of large parts that cancel.", "The gradient at Au is less sure than the known error says. Those of linear gold(I) were 11 to 38% too small, and those of square-planar gold(III) up to 1.9 mm/s off, most of all where the measured one is near zero.", "At Pt1, Pt2, Si1, Si2, Si3 and Si4, a coarser mesh of k-points may change the gradient by up to a quarter, or by 0.04 × 10²¹ V/m² where it is small.", "We haven't compared a gradient at Pt1 and Pt2 with measurement, so the known error doesn't cover it.", "Where the asymmetry is near 1, Vzz's sign and axis say little."]}, "run_times": {"this_property": ["r²SCAN single point with electric field gradients (13 atoms, 972 k-points): 1.7 min on 4 vCPUs (Intel Xeon).", "r²SCAN single point with electric field gradients on a coarser k-mesh as a check (13 atoms, 441 k-points): 1.7 min on 4 vCPUs (Intel Xeon).", "r²SCAN single point (13 atoms, 441 k-points): 18 s on 16 vCPUs (AMD EPYC).", "Together these used 18 vCPU-minutes."]}}